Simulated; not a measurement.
{"formula": "Ca2MgWO6", "space_group": "C2/m", "property": "Bader charges", "method": {"name": "r²SCAN, with Bader's analysis of the density", "program": "our DFT code", "known_error": "In our tests on over 100 crystals, our DFT code's and VASP's mean charges of an element differed by 0.01 e in the median, and by about 0.3 e at most, in perchlorates, where our DFT code's match a calculation with all the electrons."}, "notes": ["A Bader charge is not an oxidation state: in a salt it's usually smaller, and in an alloy it also counts how the atoms share the space.", "Our own script averages the atoms' charges, and gives any maximum of the density on a bond between two like atoms of a non-metal or metalloid to those atoms.", "The values leave out spin–orbit coupling.", "The remaining notes are on the crystal's structure and ground state.", "In a wide-gap oxide of Ti, V, Nb, Ta, Mo or W, the gap in r²SCAN is typically 0 to 15% below the measured edge of absorption, by our tests."], "values": {"mean_charges_e": {"Ca": 1.62, "Mg": 1.76, "W": 3.14, "O": -1.36}, "mean_basin_volumes_Å3": {"Ca": 11.8, "Mg": 4.4, "W": 8.4, "O": 13.3}}, "structure": {"cell": {"a": 9.448, "b": 5.486, "c": 5.484, "beta": 125.19}, "sites": [["Ca", "4i", 0.2497, 0, 0.733], ["Mg", "2a", 0, 0, 0], ["W", "2d", 0, 0.5, 0.5], ["O", "4i", 0.2617, 0, 0.1664], ["O", "8j", 0.052, 0.2562, 0.312]], "relaxed_in": "r²SCAN", "starting_structure": "a calculated one from the Alexandria database"}, "ground_state": {"method": "r²SCAN", "program": "our DFT code", "energy_above_hull_meV_per_atom": 19, "magnetic_order": "none"}, "notes_on_the_results": {"notes": ["The remaining notes are on the crystal's structure and ground state.", "The crystal lies 19 meV per atom above another structure of this formula, a measured one (COD 2013468) in space group P2_1/c."]}, "run_times": {"this_property": ["Our DFT code, r²SCAN single point with Bader charges (10 atoms, 7×7×7 k-mesh): 19 s on 4 vCPUs (AMD EPYC)."]}}